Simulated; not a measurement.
{"title": "Si dissolved in Ir", "series": ["Guests in Ir, on the host's site", "Si in elemental metals, on the host's site"], "method": "Plane-wave PAW DFT in our DFT code, in a neutral periodic cell of the ideal crystal, of fixed size, at 0 K, with no zero-point energy or spin–orbit coupling. The learned potential PET-OMat-S 1.0 proposed starting structures, and gives none of the values. r²SCAN relaxed them with quicker settings: a 2×2×2 k-mesh, a smearing of 0.2 eV, coarser grids, larger cores for a host's late metals, and plane waves that fade out around 390 eV. r²SCAN's energies are single points at those structures, on a 6×6×6 mesh (interpolated from a coarser one) with that cutoff at 570 eV and a search for lower electronic and magnetic states, and are extrapolated from a smearing of 0.1 eV to none. PBEsol, RPBE and optB86b-vdW gave single points on the coarse mesh, with spin only where r²SCAN has moments and with those structures stretched to each one's own lattice, and take r²SCAN's correction for the mesh.", "definitions": "A solution energy is that of putting one guest atom in the crystal, and is positive where that costs energy. The guest comes from diamond-cubic Si. A removed host atom joins the host. A relaxation volume is by how much the defect would swell a free crystal, from the cell's pressure. The strain energy is roughly what that swelling would take off the solution energy, and hasn't been taken off. A route's highest saddle includes the making of any vacancy, and so is its activation energy in equilibrium, along its easiest direction. Routes and sites that aren't listed aren't compared, and may be lower.", "known_errors": "These solution energies haven't been checked against measurements. In metals, solutes' activation energies by vacancies were on average 6% off the measured ones, and their differences 74%. That misses our mark for the differences. In tests, a final mesh 1.6 times as dense moved 9 solution energies by 0.03 eV on average (0.9% of their size, and 0.06 eV at most). Cells of twice the size moved 15 solution energies by 0.05 eV on average (1.4% of their size, and 0.19 eV at most). VASP in our DFT code's place moved 9 solution energies by 0.01 eV on average (0.3% of their size, and 0.03 eV at most).", "host": {"name": "Ir", "structure": "face-centred cubic", "space_group": "Fm-3m (225)", "r²SCAN lattice constants, Å": [3.845, 3.845, 3.845], "r²SCAN bulk modulus, GPa": 377, "supercell": "108 sites, at least 11.53 Å from their images"}, "sites": {"on the Ir site": {"solution energy, eV": {"r²SCAN": -0.47, "PBEsol": -0.63, "RPBE": -0.46, "optB86b-vdW": -0.4}, "agreement": "r²SCAN, PBEsol, RPBE and optB86b-vdW put it from -0.63 to -0.40 eV, a spread of 49% of r²SCAN's value.", "in r²SCAN": {"guest's nearest atoms' distances, Å": {"Ir": [2.69, 2.7, 2.7, 2.7, 2.7, 2.7, 2.7, 2.7, 2.7, 2.7, 2.7, 2.7]}, "guest's Bader charge, e": 1.0, "guest's Bader volume, Å³": 9.7, "guest's moment, μB": 0.0, "relaxation volume, Å³": -1.8, "those distances in the perfect crystal, Å": {"Ir": [2.72, 2.72, 2.72, 2.72, 2.72, 2.72, 2.72, 2.72, 2.72, 2.72, 2.72, 2.72]}, "guest's distance from the site, Å": 0.0, "largest move of a host atom, Å": 0.02, "strain energy of the fixed cell, eV": 0.0, "atoms around the guest (x y z from it, Å)": "Ir 0.00 1.91 1.90; Ir 1.91 0.00 1.90; Ir -1.91 0.00 1.91; Ir 1.91 1.91 0.00; Ir 0.00 -1.91 1.90; Ir -1.91 1.91 0.00; Ir 0.00 1.91 -1.91; Ir 1.91 -1.91 0.00; Ir -1.91 -1.91 0.00; Ir 1.91 0.00 -1.91; Ir -1.91 0.00 -1.91; Ir 0.00 -1.91 -1.91"}}}, "compared": {"each route's highest saddle over the guest on its lowest site, eV": {"by vacancies": {"r²SCAN": 3.2, "PBEsol": 3.6, "RPBE": 2.89, "optB86b-vdW": 3.26}}}, "run_times": ["r²SCAN relaxation of the perfect supercell, in our DFT code (108 atoms): 62 s on 16 vCPUs (AMD EPYC).", "r²SCAN single points at the full cutoff, on the fine mesh with a search for lower electronic states, and on the coarse mesh, in our DFT code, 2 runs (108 atoms): 1,034 to 1,770 s each on 16 vCPUs (AMD EPYC).", "single points in PBEsol, RPBE, optB86b-vdW, in our DFT code, 2 runs (108 atoms): 226 to 375 s each on 8 vCPUs (AMD EPYC).", "relaxations of a reference crystal or molecule in each functional, in our DFT code, 4 runs (1 to 8 atoms): 8 to 31 s each on 8 vCPUs (AMD EPYC).", "a search for single sites' forms with the learned potential PET-OMat-S 1.0, which only proposes structures (108 atoms): 83 s on 4 vCPUs (AMD EPYC).", "r²SCAN relaxations of one site, in our DFT code (108 atoms): 104 s on 8 vCPUs (AMD EPYC)."]}